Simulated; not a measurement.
{"formula": "BaCaVO(PO4)2", "space_group": "P2_1/c", "property": "band gap", "method": {"name": "HSE06, without phonons or spin–orbit coupling", "program": "dft", "known_error": "In our tests on seven magnetic oxides of Ti or V, HSE06's gap was 0.9 to 2.2 eV wider than the measured one."}, "notes": ["The least direct gap is taken within one spin.", "HSE06's band edges were sought on its k-mesh, at points where the ground state's bands lie at or near their edges, and where its own levels pointed to a narrower gap. So a place that symmetry doesn't fix is usually taken from those bands, and is only rough.", "Excitations within a partly filled d shell can absorb light far below this gap.", "Coordinates of k are in the reciprocal axes of the conventional cell.", "The remaining notes are on the crystal's structure and ground state.", "r²SCAN+U can choose the wrong magnetic order, or give one to a crystal that really has none.", "A U can give moments to a compound with one d electron that really has none, as it does the metal SrVO₃, and VO₂, whose ions really pair."], "caution": "The crystal's structure or ground state is in some doubt; see the notes after the results.", "values": {"band_gap_eV": 4.0, "gap_type": "indirect", "valence_top_at": "zone-boundary point k = (0, 0.5, 0)", "conduction_bottom_at": "Γ", "least_direct_gap_eV": 4.03, "least_direct_gap_at": "near k = (0, 0.27, 0)", "sizes_of_the_largest_moments_within_atomic_spheres_μB": {"V": 0.72}}, "structure": {"cell": {"a": 7.307, "b": 7.053, "c": 14.474, "beta": 101.62}, "sites": [["Ba", "4e", 0.1211, 0.2347, 0.0718], ["Ca", "4e", 0.3114, 0.0193, 0.8395], ["V", "4e", 0.3456, 0.5155, 0.8323], ["P", "4e", 0.038, 0.7235, 0.1994], ["P", "4e", 0.3779, 0.7241, 0.9989], ["O", "4e", 0.0033, 0.6179, 0.6268], ["O", "4e", 0.1359, 0.5482, 0.1744], ["O", "4e", 0.1522, 0.7141, 0.7979], ["O", "4e", 0.1615, 0.1793, 0.2806], ["O", "4e", 0.2387, 0.5599, 0.9753], ["O", "4e", 0.2837, 0.5827, 0.4956], ["O", "4e", 0.4536, 0.5301, 0.7457], ["O", "4e", 0.4785, 0.201, 0.4076], ["O", "4e", 0.4868, 0.7208, 0.915]], "relaxed_in": "r²SCAN+U (U = 1 eV on V)", "starting_structure": "a measured one from the Crystallography Open Database"}, "ground_state": {"method": "r²SCAN+U", "program": "dft", "energy_above_hull_meV_per_atom": 0, "band_gap_eV": 2.3, "magnetic_order": "ferromagnetic", "kind_of_order_is_decided_in_this_method": false}, "notes_on_the_results": {"notes": ["Both edges belong to the majority spin.", "The remaining notes are on the crystal's structure and ground state.", "The magnetic order is undecided, since the lowest states are too close to rank with confidence."]}, "run_times": {"this_property": ["HSE06 single point with band energies (56 atoms, 12 k-points, bands at 7 k-points, spin-polarised): 1.7 min on 32 vCPUs (AMD EPYC)."]}}